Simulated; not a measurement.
{"title": "Selective deposition: Ru(tmm)(CO)₃ [tricarbonyl(trimethylenemethane)ruthenium] on a layer of the inhibitor AcOH [acetic acid] on a disordered RuO₂ layer on Ru(0001), with 3.8 OH per nm² (a model of ruthenium's native oxide)", "layer": {"each_molecule_binds_by": "AcOH + OH* → C₂H₃O₂* + H₂O", "molecules_in_the_full_cell": 6, "molecules_per_nm2": 3.8, "note": "The layer is taken as given here, whether or not it would form and last at a process's temperature."}, "notation": "A star marks what is bound to the surface, and an inhibitor's group is written as its formula in square brackets.", "series": [{"series": "Selective deposition: Ru(tmm)(CO)₃ [tricarbonyl(trimethylenemethane)ruthenium] on a layer of AcOH [acetic acid] on each surface", "what_changes": "the surface"}, {"series": "Selective deposition: each precursor on a layer of AcOH [acetic acid] on a disordered RuO₂ layer on Ru(0001), with 3.8 OH per nm² (a model of ruthenium's native oxide)", "what_changes": "the precursor"}, {"series": "Selective deposition: Ru(tmm)(CO)₃ [tricarbonyl(trimethylenemethane)ruthenium] on a layer of each inhibitor on a disordered RuO₂ layer on Ru(0001), with 3.8 OH per nm² (a model of ruthenium's native oxide)", "what_changes": "the inhibitor"}], "method": {"slab": "The slab has 3 atomic layers of the metal, of which the lowest is held at the bulk's places, under 16 formula units of RuO₂ that a learned potential cooled from 1400 K. r²SCAN+rVV10 chose the places of three split water molecules, and then relaxed shaken forms and the potential's annealed ones, until 60 further shakes gained under 0.02 eV. Learned potentials proposed the layer's packing. For this record DFT relaxed all but the 25 held atoms of the slab's 162 (Ru₉₁C₁₂H₁₈O₄₁), in a periodic cell of 13.49 by 13.49 Å at 120° (1.57 nm²) that is 27.5 Å high. Those atoms and that height are the full layer's.", "dft": "Plane-wave PAW DFT, with a cutoff of 540 eV (around which the plane waves fade out), the single k-point (0.25, 0.25), Gaussian smearing of 0.2 eV and a dipole correction. Each gas is one molecule in a box, at the same cutoff. Structures were converged on r²SCAN+rVV10's own forces, to 0.05 eV/Å, or at worst 0.1, unless a doubt says otherwise, by our optimiser, in which a learned potential only chooses the next point. Each energy is then a single point with a search for lower electronic states, magnetic ones included. The values in optB88-vdW and rev-vdW-DF2 are such single points on r²SCAN+rVV10's structures, and not those methods' own minima or saddles.", "search": "The structures were proposed by the potential PET-MAD (PET-MAD-S 1.6, learned from r²SCAN without spin), with D3(BJ) added. For binding, the whole precursor was dropped on the layer from up to 30 starts, and the lowest were briefly annealed with the layer. A reaction's own start counts as bound too, unless the potential's way in to it has a hump that would hinder it. A lower start behind such a hump is noted, or listed as a reaction if it binds by over 1.8 eV. Each search's energies count from the lowest, in DFT, of a few forms of the layer alone, among them any lower one that it had itself made. These reactions were searched, unless a note says otherwise: the sort that is fastest on the clean face and up to two others, at the roomiest places that the layer leaves, and the likeliest of a few sorts of attack on the inhibitor. For each, the precursor was lowered into the layer from up to 30 starts, held with its bonds half made, and annealed. The lowest structures were climbed to saddles, or scanned along those bonds. Where the top was low, the precursor was also drawn back out by stages, to look for a higher point on its way in. DFT then converged the best path's top and its products, but didn't follow the path between them. A saddle has a negative curvature in DFT along the reacting bonds, and may have soft unstable motions besides. Where none was reached, the top is a structure that springs held, without the springs' energy, which can lie above or below the true saddle. Where the way in has a top too, the values are for the one whose free energy at 500 K is estimated to be higher, and each rate takes whichever is higher by its own method and temperature. A second learned potential also annealed some of the best structures, and its structure is used where DFT found that clearly lower. A lower pose or path, or another reaction altogether, may exist.", "warnings": "The optimiser's points go through the program's interface for dynamics, which can warn of a trajectory's energy whenever the search jumps to an unrelated structure. A real change of electronic state at a given structure shows against its single point, and is then listed as a doubt.", "states": "All of these are r²SCAN+rVV10's, unless a key names another method. An atom's number is its place in the cell, and a bonded neighbour is any atom within about 1.3 times the sum of the covalent radii, which at a saddle can be a mere contact. Energies count from the surface before the step, with any arriving gas far away. Atoms' moments are Hirshfeld's. The dipole is the whole cell's, and is positive where its positive end is on top. The room above a site is the mean distance to the inhibitors' nearest heavy atom from points 1.5, 3 and 4.5 Å above it, each counted up to 6 Å. Positions are those of the precursor and the atoms that hold it, with the vacuum along +z.", "rates": "Rates are by transition-state theory, from each named method's energies on r²SCAN+rVV10's structures, with a value for each temperature. The spread is the range of the methods' logarithms. rev-vdW-DF2 and optB88-vdW are close kin, so their agreement shows little. Gases are ideal, with their translation, rigid rotation, symmetry number and spin. Estimated vibrations come from a rule of ours, which turns a gas's rigid motions into soft vibrations and is fitted to calculated ones, so their prefactors are only typical ones. On 919 calculated states, most of them outside that fit, it misses the free energy's thermal part by 12% on average (about 13-fold in a rate at 280 °C), and by far more with bulky ligands, so it's shifted to match a like calculated state where there is one. For a bulky precursor that is bonded or reacting on an insulator's layer, that shift instead comes from fits of ours to how tightly its structure is held, made on about 4,000 calculated states. With each face left out in turn, they miss those states' thermal part by 5% on average (about threefold in a rate at 250 °C). They're less sure in the most crowded states, and at a top that is no saddle. On a conductor's layer the same fits are used, and are less sure, since they were made on insulators. They're corrected there by half of their mean miss on the clean face, for that precursor or else for others. Every site is taken to cover 0.2 nm², to match the calculated one, to ignore its neighbours and to trap each molecule that strikes it while it's empty. Desorption follows from that by detailed balance. “At once” marks a constant over kT/h, about 10¹³ s⁻¹, where this theory fails and no spread is given. A reaction's rate is how fast an unreacted site is converted for good, if that were its only reaction. A product can fall back until its by-product leaves, or until a further step uses it up, which is assumed to take a second. Only the time that a site spends unreacted is counted, so a rate can exceed that step's. The rate includes the wait for a molecule, so it can't exceed the collisions, and methods that all reach that limit may still differ on the barrier. Tunnelling, other conformers and a weakly bound molecule's free gliding are left out, so the spread isn't the whole error. These are single steps on an ideal face, and not rates of growth."}, "known_errors": ["This method's transition states missed our check against measurements: r²SCAN+rVV10 put 18 of 19, mostly of small molecules on silicon and metals, lower against the gas than experiments do, and was off by 0.38 eV on average (76% of their mean size, or 3.7 decades in a rate at 250 °C), and rev-vdW-DF2 by 0.30 eV (59%). A second check judged r²SCAN+rVV10's mean errors by pass marks that we fixed beforehand. Its measurements are mostly of small molecules, and its desorptions mostly of weakly bound ones, near 200 K. The 55 free-energy barriers to desorption from metals were 22% off, mostly too high, which passes, but is no better than guessing one value for all (rev-vdW-DF2 was 30% off, mostly too low, and misses). Without Au and Ag r²SCAN+rVV10's error is 32%, which would miss. The 31 on bare oxides and graphite were 18% off, which passes (rev-vdW-DF2 was 29% off, and misses). The 20 prefactors of desorption were 1.5 decades off, mostly too high, which only just passes, but is no better than guessing one value for all. The 16 free-energy barriers to a first reaction on metals were 26% off, mostly too low, which misses (rev-vdW-DF2 was 26% off, mostly too low, and misses). The 14 free-energy barriers to a layer's decomposition on metals were 51% off, mostly too high, which misses, and is no better than guessing one value for all (rev-vdW-DF2 was 50% off, and misses). The worst was four times too high, in a perfect layer that left its fragments no free site, and 3 more layers gave no value. The 10 chances that a precursor reacts at a collision were 4.2 decades off, too high in 8, which misses, and is no better than guessing one value for all (rev-vdW-DF2 was 4.0 decades off, too high in 8, and misses). About half of those references are our estimates from the dose that saturates a face, whereas the calculation is for its best site. The 12 chances that H₂ or CH₄ reacts at a collision with a metal were 1.6 decades off, too high in 12, which passes (rev-vdW-DF2 was 1.0 decades off, too high in 10, and passes). The 43 full layers' densities were 27% off, which misses. On metals the outcome was right for 42 of 43 molecules that react on heating, and 18 of 27 that leave whole, which misses. Another 5 of its slowest cases hadn't ended. No rate was checked for a precursor of Mo, Ru or Hf, on a native oxide, or for any precursor on a layer.", "The layer is one packing in a small periodic cell, on an ideal slab, and a missing molecule repeats in every cell. A real layer has a range of gaps, and boundaries and dirt, and can spread aside to make room. A co-reactant can also change it, as by hydrolysing a silane's remaining ligands. So these numbers don't say whether a real film grows. No barrier in a layer has been checked against a measurement.", "Forty cases on layers were searched again, from another seed and with twice the effort. In r²SCAN+rVV10, 76 bound states moved by 0.06 eV on average (5% of the binding), and three were lower by 0.2 to 0.9 eV. 126 reactions' tops moved by 0.15 eV (13% of their mean distance from the gas's level): 12 were lower by 0.2 to 1.3 eV, and 14 higher by 0.2 to 1.0. So the fastest rate at 250 °C moved over a hundredfold on 17 of 75 faces. Both searches share their potentials and their rules for sites, and can miss the same path.", "Outside the rates, energies are electronic ones, extrapolated to no smearing, with no zero-point, thermal or entropy terms and no spin–orbit coupling. They hold for this slab and coverage, and the slab's size wasn't varied for this case.", "These are calculated steps on ideal slabs, and no forecast of whether or where a film grows, even where the methods agree. A rule that we built on such steps called 22 of 50 published cases of selective deposition rightly (44%), where always saying “no selectivity” gets 25."], "on_the_full_layer": {"the_layer_alone": {"room_above_the_roomiest_site_Å": 3.5, "moments_muB": {"cell": -1.76}, "work_function_eV": 4.45, "cell's_moment_by_method_muB": {"r²SCAN+rVV10": 1.8, "rev-vdW-DF2": 0.4, "optB88-vdW": 0.5}, "dipole_e_Å": 0.7}, "binding": {"value": {"quantity": "adsorption energy of the whole precursor, which is negative where it binds", "eV": {"r²SCAN+rVV10": -0.87, "optB88-vdW": -1.01, "rev-vdW-DF2": -0.74}, "agreement": "The slab's 3 methods with dispersion agree on the sign, and span 0.27 eV, or 31% of r²SCAN+rVV10's value."}, "held_by": "no bond or hydrogen bond, going by distances", "shortest_distances_Å": {"its H to an inhibitor's O": 2.51}, "height_of_its_Ru_above_the_undisturbed_layer's_highest_heavy_atom_Å": 0.5, "bader_charge_of_the_bound_molecule_e": 0.01, "notes": ["In optB88-vdW the atoms' moments differ much from r²SCAN+rVV10's in the bound precursor and the layer alone.", "In rev-vdW-DF2 the atoms' moments differ much from r²SCAN+rVV10's in the bound precursor and the layer alone."]}, "reactions": [{"sort": "loss of its CO to the gas", "equation": "Ru(tmm)(CO)₃ → Ru(tmm)(CO)₂* + CO"}, {"sort": "an attack at a lone pair of the inhibitor's O", "equation": "[C₂H₃O₂]* + Ru(tmm)(CO)₃ → [C₂H₃O₂]Ru(tmm)(CO)₂* + CO", "outcome": "DFT converged a saddle. On the way in between the inhibitors, the potential found no hump that lay above both its own top of the reaction and a level 1.1 eV under the gas.", "doubts": ["Some of these results are doubtful; see the notes after them."], "values": [{"quantity": "energy of the saddle, from the layer and the gas apart", "eV": {"r²SCAN+rVV10": 1.11, "optB88-vdW": 0.96, "rev-vdW-DF2": 1.26}, "agreement": "The slab's 3 methods with dispersion agree on the sign, and span 0.30 eV, or 27% of r²SCAN+rVV10's value."}, {"quantity": "barrier, from the bound precursor to the saddle", "eV": {"r²SCAN+rVV10": 1.98, "optB88-vdW": 1.98, "rev-vdW-DF2": 2.0}, "agreement": "The slab's 3 methods with dispersion span 0.02 eV, or 1% of r²SCAN+rVV10's value."}, {"quantity": "reaction energy with all the products on the surface, from the layer and the gas apart", "eV": {"r²SCAN+rVV10": -0.53, "optB88-vdW": -0.55, "rev-vdW-DF2": -0.23}, "agreement": "The slab's 3 methods with dispersion agree on the sign, and span 0.32 eV, or 60% of r²SCAN+rVV10's value."}, {"quantity": "reaction energy with its last product in the gas, from the layer and the gas apart", "eV": {"r²SCAN+rVV10": 0.83, "optB88-vdW": 0.71, "rev-vdW-DF2": 0.95}, "agreement": "The slab's 3 methods with dispersion agree on the sign, and span 0.24 eV, or 29% of r²SCAN+rVV10's value."}], "notes": ["In optB88-vdW the atoms' moments differ much from r²SCAN+rVV10's in the reaction's top, the products on the surface, the surface without what leaves and the layer alone.", "In rev-vdW-DF2 the atoms' moments differ much from r²SCAN+rVV10's in the reaction's top, the products on the surface, the surface without what leaves and the layer alone."], "states": [{"state": "the reaction's top", "energy_eV": 1.11, "lengths_Å": {"Ru163–O158": 2.65, "Ru163–C174": 2.72}, "height_of_its_Ru_above_the_undisturbed_layer's_highest_heavy_atom_Å": 0.6, "bonded_neighbours_Å": {"O158": "C157 1.22", "Ru163": "C178 1.87, C176 1.88, C165 2.07, C167 2.13, C166 2.26, C164 2.30", "C174": "O175 1.13"}, "bader_charges_e": {"O158": -1.22, "Ru163": 0.91, "C174": 1.17}, "moments_muB": {"cell": -1.48, "O158": 0.0, "Ru163": 0.0, "C174": 0.0}, "work_function_eV": 4.78, "dipole_e_Å": 0.42}, {"state": "the products on the surface", "energy_eV": -0.53, "lengths_Å": {"Ru163–O158": 2.2, "Ru163–C174": 6.51}, "height_of_its_Ru_above_the_undisturbed_layer's_highest_heavy_atom_Å": -0.2, "bonded_neighbours_Å": {"O158": "C157 1.23, Ru163 2.20", "Ru163": "C178 1.88, C176 1.88, C165 2.06, C167 2.16, C166 2.25, C164 2.25, O158 2.20", "C174": "O175 1.15, Ru84 1.87"}, "bader_charges_e": {"O158": -1.23, "Ru163": 0.95, "C174": 1.07}, "moments_muB": {"cell": -0.62, "O158": 0.0, "Ru163": 0.01, "C174": 0.0}, "work_function_eV": 5.08, "dipole_e_Å": 0.15}, {"state": "the surface without what leaves", "energy_eV": 0.83, "lengths_Å": {"Ru163–O158": 2.19}, "height_of_its_Ru_above_the_undisturbed_layer's_highest_heavy_atom_Å": 0.2, "bonded_neighbours_Å": {"O158": "C157 1.23, Ru163 2.19", "Ru163": "C178 1.87, C176 1.89, C165 2.06, C167 2.16, C164 2.24, C166 2.25, O158 2.19"}, "bader_charges_e": {"O158": -1.22, "Ru163": 0.95}, "moments_muB": {"cell": -1.54, "O158": 0.0, "Ru163": 0.0}, "work_function_eV": 5.05, "dipole_e_Å": 0.18}], "notes_on_the_results": {"doubts": ["Its saddle wasn't followed down to the reactants and the products."]}}], "not_searched": ["The layer leaves no site for addition of the face's O–H to its tmm ligand and its Ru.", "The clean face's reaction Ru(tmm)(CO)₃ → Ru(CO)₃* + tmm* wasn't searched here.", "The clean face's reaction Ru(tmm)(CO)₃ → C₇H₅O₃Ru* + H*, by C–H scission wasn't searched here.", "The clean face's reaction Ru(tmm)(CO)₃ → Ru(tmm)(CO)₂* + CO*, and then CO leaves to the gas wasn't searched here."], "rates": {"celsius": [150, 250, 350], "gas_pressure_Pa": 10, "log10_collisions_with_a_site_per_second": [4.2, 4.2, 4.1], "the_whole_molecule": {"vibrations": "estimated", "entropy_of_adsorption_J_per_mol_K_at_250_C_and_1_bar": -184, "desorption": {"log10_prefactor_per_second_at_250_C": 17.6, "arrhenius_activation_energy_eV_at_250_C": {"r²SCAN+rVV10": 0.76, "rev-vdW-DF2": 0.62, "optB88-vdW": 0.9}, "log10_rate_constant_per_second": {"r²SCAN+rVV10": [8.5, 10.3, 11.4], "rev-vdW-DF2": [10.1, 11.6, 12.5], "optB88-vdW": [6.8, 8.9, 10.3], "spread": [3.3, 2.7, 2.2]}}, "log10_share_of_sites_taken_if_it_did_not_react": {"r²SCAN+rVV10": [-4.3, -6.1, -7.3], "rev-vdW-DF2": [-5.9, -7.4, -8.4], "optB88-vdW": [-2.6, -4.7, -6.1], "spread": [3.3, 2.7, 2.3]}}, "reactions": [{"equation": "Ru(tmm)(CO)₃ → Ru(tmm)(CO)₂* + CO"}, {"equation": "[C₂H₃O₂]* + Ru(tmm)(CO)₃ → [C₂H₃O₂]Ru(tmm)(CO)₂* + CO, where the inhibitor's group is in square brackets", "vibrations": "estimated", "over_its_transition_state_from_the_bound_molecule": {"log10_prefactor_per_second_at_250_C": 13.3, "log10_rate_constant_per_second": {"r²SCAN+rVV10": [-9.9, -5.5, -2.5], "rev-vdW-DF2": [-10.1, -5.6, -2.6], "optB88-vdW": [-9.9, -5.5, -2.4], "spread": [0.2, 0.1, 0.2]}}, "log10_rate_per_site_per_second_if_it_were_the_only_reaction": {"r²SCAN+rVV10": [-14.2, -11.6, -9.8], "rev-vdW-DF2": [-16.0, -13.0, -11.0], "optB88-vdW": [-12.5, -10.2, -8.6], "spread": [3.5, 2.8, 2.4]}}]}}, "on_the_layer_with_one_molecule_missing": {"the_layer_alone": {"room_above_the_roomiest_site_Å": 4.2, "moments_muB": {"cell": -2.53}, "work_function_eV": 4.45, "cell's_moment_by_method_muB": {"r²SCAN+rVV10": 2.5, "rev-vdW-DF2": 0.1, "optB88-vdW": 0.4}, "dipole_e_Å": 0.7}, "binding": {"origin": "It was proposed on the full layer, and DFT began from that layer's structures less the missing molecule, since the search here had found nothing as low.", "value": {"quantity": "adsorption energy of the whole precursor, which is negative where it binds", "eV": {"r²SCAN+rVV10": -0.82, "optB88-vdW": -0.94, "rev-vdW-DF2": -0.61}, "agreement": "The slab's 3 methods with dispersion agree on the sign, and span 0.33 eV, or 40% of r²SCAN+rVV10's value."}, "held_by": "hydrogen bonding of its O to the face's H", "shortest_distances_Å": {"its O to the face's H": 2.25}, "height_of_its_Ru_above_the_undisturbed_layer's_highest_heavy_atom_Å": 0.0, "bader_charge_of_the_bound_molecule_e": 0.0, "changes_among_the_surface's_own_bonds": "O115–Ru119 formed, and Ru72–O115 parted", "notes": ["In optB88-vdW the atoms' moments differ much from r²SCAN+rVV10's in the bound precursor and the layer alone.", "In rev-vdW-DF2 the atoms' moments differ much from r²SCAN+rVV10's in the bound precursor and the layer alone."], "notes_on_the_results": {"doubts": ["The search met a form of the layer that lies 0.27 eV below the one that it was given, and its energies count from that."]}}, "reactions": [{"sort": "addition of the face's O–H to its tmm ligand and its Ru", "equation": "O–H* + Ru(tmm)(CO)₃ → O–Ru(CO)₃(tmm·H)*", "outcome": "DFT converged a saddle, which in the learned potential leads from the whole precursor to the products. On the way in between the inhibitors, the potential found no hump that lay above both its own top of the reaction and a level 1.1 eV under the gas.", "doubts": ["Some of these results are doubtful; see the notes after them."], "values": [{"quantity": "energy of the saddle, from the layer and the gas apart", "eV": {"r²SCAN+rVV10": 0.49, "optB88-vdW": 0.31, "rev-vdW-DF2": 0.6}, "agreement": "The slab's 3 methods with dispersion agree on the sign, and span 0.29 eV, or 59% of r²SCAN+rVV10's value."}, {"quantity": "barrier, from the bound precursor to the saddle", "eV": {"r²SCAN+rVV10": 1.32, "optB88-vdW": 1.25, "rev-vdW-DF2": 1.21}, "agreement": "The slab's 3 methods with dispersion span 0.11 eV, or 8% of r²SCAN+rVV10's value."}, {"quantity": "that top less the same reaction's on the clean face, each from its own reactants apart, in its own cell and at its own best site, which needn't be the same one", "eV": {"r²SCAN+rVV10": 0.58, "optB88-vdW": 0.5, "rev-vdW-DF2": 0.49}, "agreement": "The slab's 3 methods with dispersion agree on the sign, and span 0.09 eV, or 16% of r²SCAN+rVV10's value."}, {"quantity": "reaction energy with all the products on the surface, from the layer and the gas apart", "eV": {"r²SCAN+rVV10": -0.24, "optB88-vdW": -0.32, "rev-vdW-DF2": 0.05}, "agreement": "The slab's 3 methods with dispersion disagree on the sign, and span 0.37 eV, or 154% of r²SCAN+rVV10's value."}], "notes": ["In optB88-vdW the atoms' moments differ much from r²SCAN+rVV10's in the reaction's top, the products on the surface and the layer alone.", "In rev-vdW-DF2 the atoms' moments differ much from r²SCAN+rVV10's in the reaction's top, the products on the surface and the layer alone."], "states": [{"state": "the reaction's top", "energy_eV": 0.49, "lengths_Å": {"H122–C161": 1.3, "Ru158–O121": 3.22, "O121–H122": 1.44, "Ru158–C161": 2.42}, "height_of_its_Ru_above_the_undisturbed_layer's_highest_heavy_atom_Å": -0.5, "bonded_neighbours_Å": {"O121": "Ru104 1.94, Ru98 1.97", "H122": "C161 1.30", "Ru158": "C171 1.85, C173 1.94, C169 1.96, C160 2.09, C162 2.25, C159 2.27, C161 2.42", "C161": "H166 1.09, H165 1.09, H122 1.30, C160 1.47, Ru158 2.42"}, "bader_charges_e": {"O121": -0.96, "H122": 0.31, "Ru158": 0.96, "C161": -0.25}, "moments_muB": {"cell": -2.5, "O121": -0.02, "H122": 0.0, "Ru158": 0.0, "C161": 0.0}, "work_function_eV": 4.03, "dipole_e_Å": 1.07}, {"state": "the products on the surface", "energy_eV": -0.24, "lengths_Å": {"H122–C161": 1.09, "Ru158–O121": 2.21, "O121–H122": 2.24, "Ru158–C161": 3.28}, "height_of_its_Ru_above_the_undisturbed_layer's_highest_heavy_atom_Å": -1.1, "bonded_neighbours_Å": {"O121": "Ru98 1.97, Ru104 2.02, Ru158 2.21", "H122": "C161 1.09", "Ru158": "C171 1.84, C173 1.91, C169 1.98, C162 2.23, C160 2.28, C159 2.33, O121 2.21", "C161": "H166 1.09, H165 1.09, H122 1.09, C160 1.49"}, "bader_charges_e": {"O121": -0.99, "H122": 0.06, "Ru158": 1.05, "C161": 0.01}, "moments_muB": {"cell": -2.29, "O121": -0.05, "H122": 0.0, "Ru158": 0.0, "C161": 0.0}, "work_function_eV": 4.29, "dipole_e_Å": 0.85}], "notes_on_the_results": {"doubts": ["The search met a form of the layer that lies 0.27 eV below the one that it was given, and its energies count from that.", "Bonds that the equation doesn't show have changed in the reaction's top (Ru107–O140 parted), and its energy includes that.", "Bonds that the equation doesn't show have changed in the products on the surface (Ru107–O140 parted), and its energy includes that."]}}, {"sort": "loss of its CO to the gas", "equation": "Ru(tmm)(CO)₃ → Ru(tmm)(CO)₂* + CO"}, {"sort": "an attack at a lone pair of the inhibitor's O", "equation": "[C₂H₃O₂]* + Ru(tmm)(CO)₃ → [C₂H₃O₂]Ru(tmm)(CO)₂* + CO", "outcome": "DFT converged a saddle. On the way in between the inhibitors, the potential found no hump that lay above both its own top of the reaction and a level 1.1 eV under the gas.", "doubts": ["Some of these results are doubtful; see the notes after them."], "values": [{"quantity": "energy of the saddle, from the layer and the gas apart", "eV": {"r²SCAN+rVV10": 1.41, "optB88-vdW": 1.24, "rev-vdW-DF2": 1.55}, "agreement": "The slab's 3 methods with dispersion agree on the sign, and span 0.31 eV, or 22% of r²SCAN+rVV10's value."}, {"quantity": "barrier, from the bound precursor to the saddle", "eV": {"r²SCAN+rVV10": 2.23, "optB88-vdW": 2.18, "rev-vdW-DF2": 2.16}, "agreement": "The slab's 3 methods with dispersion span 0.07 eV, or 3% of r²SCAN+rVV10's value."}, {"quantity": "reaction energy with all the products on the surface, from the layer and the gas apart", "eV": {"r²SCAN+rVV10": 0.72, "optB88-vdW": 0.59, "rev-vdW-DF2": 0.95}, "agreement": "The slab's 3 methods with dispersion agree on the sign, and span 0.36 eV, or 50% of r²SCAN+rVV10's value."}, {"quantity": "reaction energy with its last product in the gas, from the layer and the gas apart", "eV": {"r²SCAN+rVV10": 1.0, "optB88-vdW": 0.89, "rev-vdW-DF2": 1.17}, "agreement": "The slab's 3 methods with dispersion agree on the sign, and span 0.28 eV, or 28% of r²SCAN+rVV10's value."}], "notes": ["In optB88-vdW the atoms' moments differ much from r²SCAN+rVV10's in the reaction's top, the products on the surface, the surface without what leaves and the layer alone.", "In rev-vdW-DF2 the atoms' moments differ much from r²SCAN+rVV10's in the reaction's top, the products on the surface, the surface without what leaves and the layer alone."], "states": [{"state": "the reaction's top", "energy_eV": 1.41, "lengths_Å": {"Ru158–O153": 2.76, "Ru158–C169": 2.76}, "height_of_its_Ru_above_the_undisturbed_layer's_highest_heavy_atom_Å": 0.9, "other_changes_among_the_surface's_own_bonds": "O115–Ru119 formed, and Ru72–O115 parted", "bonded_neighbours_Å": {"O153": "C152 1.21", "Ru158": "C171 1.87, C173 1.88, C160 2.07, C162 2.13, C159 2.26, C161 2.30", "C169": "O170 1.13"}, "bader_charges_e": {"O153": -1.21, "Ru158": 0.9, "C169": 1.16}, "moments_muB": {"cell": -2.81, "O153": -0.01, "Ru158": 0.0, "C169": 0.0}, "work_function_eV": 4.78, "dipole_e_Å": 0.42}, {"state": "the products on the surface", "energy_eV": 0.72, "lengths_Å": {"Ru158–O153": 2.23, "Ru158–C169": 6.51}, "height_of_its_Ru_above_the_undisturbed_layer's_highest_heavy_atom_Å": 0.0, "other_changes_among_the_surface's_own_bonds": "O115–Ru119 formed, and Ru72–O115 parted", "bonded_neighbours_Å": {"O153": "C152 1.22, Ru158 2.23", "Ru158": "C171 1.87, C173 1.89, C160 2.06, C162 2.16, C159 2.24, C161 2.24, O153 2.23", "C169": "O170 1.13"}, "bader_charges_e": {"O153": -1.21, "Ru158": 0.94, "C169": 1.2}, "moments_muB": {"cell": -2.77, "O153": 0.0, "Ru158": 0.0, "C169": 0.0}, "work_function_eV": 5.1, "dipole_e_Å": 0.14}, {"state": "the surface without what leaves", "energy_eV": 1.0, "lengths_Å": {"Ru158–O153": 2.22}, "height_of_its_Ru_above_the_undisturbed_layer's_highest_heavy_atom_Å": 0.0, "other_changes_among_the_surface's_own_bonds": "O115–Ru119 formed, and Ru72–O115 parted", "bonded_neighbours_Å": {"O153": "C152 1.22, Ru158 2.22", "Ru158": "C171 1.87, C173 1.89, C160 2.06, C162 2.16, C161 2.24, C159 2.24, O153 2.22"}, "bader_charges_e": {"O153": -1.21, "Ru158": 0.94}, "moments_muB": {"cell": -2.77, "O153": 0.0, "Ru158": 0.0}, "work_function_eV": 5.12, "dipole_e_Å": 0.12}], "notes_on_the_results": {"doubts": ["Its saddle wasn't followed down to the reactants and the products.", "The search met a form of the layer that lies 0.27 eV below the one that it was given, and its energies count from that."]}}], "not_searched": ["The clean face's reaction Ru(tmm)(CO)₃ → Ru(CO)₃* + tmm* wasn't searched here.", "The clean face's reaction Ru(tmm)(CO)₃ → C₇H₅O₃Ru* + H*, by C–H scission wasn't searched here.", "The clean face's reaction Ru(tmm)(CO)₃ → Ru(tmm)(CO)₂* + CO*, and then CO leaves to the gas wasn't searched here."], "rates": {"celsius": [150, 250, 350], "gas_pressure_Pa": 10, "log10_collisions_with_a_site_per_second": [4.2, 4.2, 4.1], "the_whole_molecule": {"vibrations": "estimated", "entropy_of_adsorption_J_per_mol_K_at_250_C_and_1_bar": -184, "desorption": {"log10_prefactor_per_second_at_250_C": 17.6, "arrhenius_activation_energy_eV_at_250_C": {"r²SCAN+rVV10": 0.71, "rev-vdW-DF2": 0.5, "optB88-vdW": 0.82}, "log10_rate_constant_per_second": {"r²SCAN+rVV10": [9.1, 10.7, 11.8], "rev-vdW-DF2": [11.6, 12.8, "at once"], "optB88-vdW": [7.7, 9.6, 10.9], "spread": [3.9, 3.2, null]}}, "log10_share_of_sites_taken_if_it_did_not_react": {"r²SCAN+rVV10": [-4.9, -6.6, -7.7], "rev-vdW-DF2": [-7.4, -8.6, -9.4], "optB88-vdW": [-3.5, -5.5, -6.8], "spread": [3.9, 3.1, 2.6]}}, "reactions": [{"equation": "O–H* + Ru(tmm)(CO)₃ → O–Ru(CO)₃(tmm·H)*", "note": "By r²SCAN+rVV10 at 150 °C its product mostly falls back, so its rate rests on the assumed further step, and would be higher if that is quicker.", "vibrations": "estimated", "over_its_transition_state_from_the_bound_molecule": {"log10_prefactor_per_second_at_250_C": 12.5, "log10_rate_constant_per_second": {"r²SCAN+rVV10": [-1.7, 1.0, 2.9], "rev-vdW-DF2": [-0.4, 2.1, 3.8], "optB88-vdW": [-0.9, 1.7, 3.4], "spread": [1.3, 1.1, 0.9]}}, "log10_rate_per_site_per_second_if_it_were_the_only_reaction": {"r²SCAN+rVV10": [-12.9, -13.2, -13.5], "rev-vdW-DF2": [-16.3, -16.0, -15.8], "optB88-vdW": [-11.9, -12.5, -12.8], "spread": [4.4, 3.5, 3.0]}}, {"equation": "Ru(tmm)(CO)₃ → Ru(tmm)(CO)₂* + CO"}, {"equation": "[C₂H₃O₂]* + Ru(tmm)(CO)₃ → [C₂H₃O₂]Ru(tmm)(CO)₂* + CO, where the inhibitor's group is in square brackets", "vibrations": "estimated", "over_its_transition_state_from_the_bound_molecule": {"log10_prefactor_per_second_at_250_C": 13.1, "log10_rate_constant_per_second": {"r²SCAN+rVV10": [-13.1, -8.1, -4.7], "rev-vdW-DF2": [-12.3, -7.5, -4.2], "optB88-vdW": [-12.5, -7.6, -4.3], "spread": [0.8, 0.6, 0.5]}}, "log10_rate_per_site_per_second_if_it_were_the_only_reaction": {"r²SCAN+rVV10": [-17.9, -14.6, -12.3], "rev-vdW-DF2": [-19.7, -16.1, -13.5], "optB88-vdW": [-16.0, -13.1, -11.0], "spread": [3.7, 3.0, 2.5]}}]}}, "notes_on_the_results": {"doubts": ["This is one patch of 1.6 nm², whose sites differ from each other and from other patches', and it has many forms of much the same energy. Its thickness and oxygen content were set, and not calculated. In r²SCAN+rVV10 some of its Ru have weak moments, which weren't checked against a measurement."]}, "run_times": ["annealing of the layer with the learned potential PET-MAD and D3(BJ), 2 runs (157 to 162 atoms): 542 to 1,016 s each on 16 vCPUs (AMD EPYC).", "search for the precursor's poses on the layer with the learned potential PET-MAD and D3(BJ), 2 runs (174 to 179 atoms): 887 to 1,176 s each on 16 vCPUs (AMD EPYC, Intel Xeon).", "search for the precursor's reaction in the layer with the learned potential PET-MAD and D3(BJ), 5 runs (174 to 179 atoms): 2,572 to 3,415 s each on 16 vCPUs (AMD EPYC, Intel Xeon).", "r²SCAN+rVV10 relaxation of a molecule in the DFT code, with the learned potential PET-MAD choosing the steps, 2 runs (2 to 17 atoms): 14 to 42 s each on 8 vCPUs (AMD EPYC).", "r²SCAN+rVV10 single point of a molecule in the DFT code, with a search for lower electronic states, 2 runs (2 to 17 atoms): 18 to 45 s each on 8 vCPUs (AMD EPYC).", "r²SCAN+rVV10 relaxation, with the learned potential PET-MAD choosing the steps, 9 runs (157 to 179 atoms): 755 to 5,526 s each on 16 vCPUs (AMD EPYC, Intel Xeon).", "anneals by molecular dynamics, and relaxations with a learned potential, and not DFT, 9 runs (174 to 179 atoms): 90 to 218 s each on one shared H100.", "a run of the DFT code that needed more memory, 15 runs (172 to 179 atoms): 1,203 to 9,129 s each on 16 vCPUs (AMD EPYC, Intel Xeon).", "r²SCAN+rVV10 relaxation, with the learned potential PET-MAD choosing the steps, 8 runs (172 to 179 atoms): 1,011 to 3,764 s each on 32 vCPUs (AMD EPYC, Intel Xeon).", "r²SCAN+rVV10 single point, with a search for lower electronic states, 17 runs (157 to 179 atoms): 828 to 4,071 s each on 16 vCPUs (AMD EPYC, Intel Xeon).", "r²SCAN+rVV10 held relaxation, with the learned potential PET-MAD choosing the steps, 2 runs (179 atoms): 787 to 3,014 s each on 32 vCPUs (AMD EPYC, Intel Xeon).", "r²SCAN+rVV10 search for a saddle in the DFT code, with the learned potential PET-MAD choosing the steps, 5 runs (174 to 179 atoms): 1,481 to 6,564 s each on 32 vCPUs (AMD EPYC, Intel Xeon).", "rev-vdW-DF2 single point, with a search for lower electronic states, 17 runs (157 to 179 atoms): 440 to 2,650 s each on 16 vCPUs (AMD EPYC, Intel Xeon).", "optB88-vdW single point, with a search for lower electronic states, 17 runs (157 to 179 atoms): 611 to 2,459 s each on 16 vCPUs (AMD EPYC, Intel Xeon).", "rev-vdW-DF2 single point of a molecule in the DFT code, with a search for lower electronic states, 2 runs (2 to 17 atoms): 12 to 36 s each on 8 vCPUs (AMD EPYC).", "optB88-vdW single point of a molecule in the DFT code, with a search for lower electronic states, 2 runs (2 to 17 atoms): 10 to 38 s each on 8 vCPUs (AMD EPYC).", "r²SCAN+rVV10 held relaxation, with the learned potential PET-MAD choosing the steps (174 atoms): 1,567 s on 16 vCPUs (AMD EPYC)."]}